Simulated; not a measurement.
{"formula": "Ca", "space_group": "Fm-3m", "property": "sound speeds, the Debye temperature, and rough estimates of the thermal conductivity", "method": {"name": "Christoffel's equation for sound, starting from the crystal as relaxed in revPBE+D3", "program": "dft", "run_in": "revPBE+D3", "by_quantity": ["Debye temperature, longitudinal speed of sound, transverse speed of sound: revPBE+D3, from the elastic constants"], "in_general": "The elastic constants, from strained cells in the ground state's own method, give the speeds and the Debye temperature. Cahill's model gives the conductivity of a glass, and Slack's formula a rough one for the crystal, with no scattering calculated and the anharmonicity guessed from Poisson's ratio. In our test on 51 measured crystals, with r²SCAN's elastic constants, Slack's was typically off by a factor of 2.6, either way. The ground state's own program gives the stresses. Our own scripts fit the elastic constants to them, and apply the published formulas."}, "structure": {"cell": {"a": 5.438}, "sites": [["Ca", "4a", 0, 0, 0]], "relaxed_in": "revPBE+D3", "starting_structure": "a measured one from the Crystallography Open Database"}, "values": {"longitudinal_sound_speed_of_a_polycrystal_in_km/s": 4.15, "shear_sound_speed_of_a_polycrystal_in_km/s": 2.23, "Debye_mean_of_the_sound_speeds_in_km/s": 2.41, "highest_sound_speed_in_any_direction_in_km/s": 4.67, "lowest_sound_speed_in_any_direction_in_km/s": 1.5, "acoustic_impedance_of_a_polycrystal_in_MRayl": 6.9, "Debye_temperature_from_the_elastic_constants_in_K": 210, "least_lattice_thermal_conductivity_at_300_K_by_Cahill's_model_in_W/(m_K)": 0.39, "lattice_thermal_conductivity_at_300_K_by_Slack's_formula_in_W/(m_K)": null}, "notes_on_the_results": {"notes": ["Sound, from the elastic constants by the DFT code's revPBE+D3: in a polycrystal 4.15 km/s lengthwise and 2.23 in shear, from a bulk modulus of 17.5 GPa, a shear modulus of 8.2 GPa and a density of 1.66 g/cm³. Its acoustic impedance is 6.9 MRayl.", "The three waves' speeds in km/s are 3.69, 2.90 and 2.90 along a. Over all directions they range from 1.50 to 4.67.", "Debye temperature: 210 K, from a mean speed of 2.41 km/s, which is over the single crystal's directions and weights the slowest waves most.", "Cahill's model gives 0.39 W/(m K) at 300 K for the conductivity that its lattice would have as a glass, which is roughly the least that it could have.", "In revPBE+D3 it is a metal, whose electrons carry and scatter heat, so Slack's estimate is left out."]}, "run_times": {"this_calculation": ["revPBE+D3 relaxation in a fixed cell for the elastic constants, 2 runs (1 atom, 21×21×21 k-mesh, 1 step): 4 s each on 4 vCPUs (AMD EPYC)."]}}